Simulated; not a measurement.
{"formula": "Y2O2(SeO4)", "space_group": "I4_1/acd", "property": "refractive index and optical absorption", "method": {"name": "r²SCAN by independent particles, moved to HSE06's gap, without excitons, local fields, phonons or spin–orbit coupling", "program": "dft", "known_error": "In our tests on 54 crystals with direct gaps over 1.2 eV, it missed the refractive index measured below the gap by 3% on average, while Abbe numbers were about a quarter too high, and absorption near the edge was often only half the measured."}, "notes": ["The remaining notes are on the crystal's structure and ground state.", "The gap in r²SCAN is typically 20 to 30% too narrow, by our tests."], "structure": {"origin_choice": 2, "cell": {"a": 5.54, "c": 29.59}, "sites": [["Y", "16d", 0, 0.25, 0.0375], ["Se", "8a", 0, 0.25, 0.375], ["O", "16e", 0.2403, 0, 0.25], ["O", "32g", 0.1598, 0.0877, 0.8387]], "relaxed_in": "r²SCAN", "starting_structure": "a guess, made by putting other elements into another crystal's structure, and relaxing or resizing it with learned potentials"}, "values": {"refractive_index_at_long_wavelengths": 1.9, "electronic_permittivity": 3.62, "refractive_index_at_589_nm": 1.93, "refractive_index_at_589_nm_by_polarisation": {"across c": 1.92, "along c": 1.96}, "birefringence_at_long_wavelengths": 0.032, "birefringence_at_589_nm": 0.036, "abbe_number": 45, "onset_of_direct_absorption_at_1_per_μm_eV": 5.22, "onset_above_band_gap_eV": 0.47, "onset_of_direct_absorption_at_10_per_μm_eV": 5.73, "direct_absorption_at_589_nm_per_μm": 0, "efficiency_of_an_ideal_solar_cell_0.5_μm_thick_by_direct_absorption_percent": 0.0}, "ground_state": {"method": "r²SCAN", "program": "dft", "energy_above_hull_meV_per_atom": 0, "magnetic_order": "none"}, "notes_on_the_results": {"notes": ["Every transition is moved up by 1.19 eV, which makes the least direct gap 4.82 eV, as in HSE06. The band gap in HSE06 is 4.75 eV, and without phonons nothing is absorbed between the two.", "The transition across r²SCAN's least direct gap, at Γ, is weak: its Kane energy 2|p|²/m is 0.39 eV, as a mean over polarisations (0.58 across c and 0.00 along c). That is summed over the 2 transitions within about 0.03 eV of the lowest. The first transition at that point whose mean Kane energy is 1 eV or more lies 0.75 eV higher.", "Direct absorption that is under 1 per μm, but can still matter in a thick piece, begins at the least direct gap of 4.82 eV.", "Some polarisation reaches 1 per μm at 5.02 eV, and at 5.24 eV all of them do, a spread of 0.21 eV. By axis, it is first reached at 5.02 eV across c and 5.24 eV along c.", "Up to 12 eV, the mean ε₂, smoothed, has 5 peaks, of which the lowest in energy and the most prominent are 1.8 at 6.0 eV, 5.7 at 9.5 eV, 5.4 at 10.7 eV and 7.5 at 11.7 eV.", "The onsets share the error of HSE06's gap. In our tests on crystals other than halides to which it gave 4 to 6 eV, HSE06 missed 14 measured band gaps by 0.4 eV on average, nearly always too narrow, and 28 edges of absorption by as much, either way."]}, "run_times": {"this_property": ["HSE06 single point with band energies (36 atoms, 25 k-points, bands at 3 k-points): 56 s on 16 vCPUs (AMD EPYC).", "r²SCAN single point with independent-particle optics, 2 runs (36 atoms, 49 k-points): 50 s (1 k-point for the optics, 100 empty bands) and 18 min (141 empty bands) on 4 vCPUs (AMD EPYC).", "Together these used 92 vCPU-minutes."]}}